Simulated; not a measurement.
{"formula": "SnGe2I6", "space_group": "C2/m", "property": "orbital make-up of the electronic states", "method": {"name": "r²SCAN+rVV10, with Löwdin's projections of the states", "program": "our DFT code", "known_error": "In our tests on 61 crystals, our DFT code and VASP agreed within 0.05 eV on a centre and 1 point on a share nine times in ten, but another choice of orbitals often changes a share by 10 to 60% of itself, and typically moves a centre by 0.1 eV, or by 0.3 for an early metal's d and 0.7 for a metal's p."}, "notes": ["Our DFT code projects the states on free atoms' orbitals, made orthogonal by Löwdin's method, and our own script averages over energy, so counts and shares are approximate.", "A shell's centre is the mean energy of the middle 80% of its filled states, over all its element's atoms, and its marks are the means around their 10% and 90% points. Its count includes its share of the bonds, so a formally empty shell has one too.", "Energies are from the valence-band top, and states are counted down to −17 eV. A shell may have gaps between its marks, so its centre is a mean and needn't be a level. Weight in a distant band can pull a mark far out, and the centre too.", "The shares of the highest filled and the lowest empty state are means over any states that are degenerate with them. Those within 0.3 eV can differ, since a flatter band nearby can outweigh that state.", "The rest of the states lies in shells that aren't named, such as most elements' outer s, or in no orbital, as between the atoms.", "These states are calculated without spin–orbit coupling, which would split I 5p and Sn 5p.", "The remaining notes are on the crystal's structure and ground state.", "The gap of a halide in r²SCAN+rVV10 is typically 25 to 35% too narrow, by our tests.", "With spin–orbit coupling a gap in r²SCAN+rVV10 is usually too narrow, so it needn't be nearer the real one than the gap without."], "values": {"filled_shells": {"Sn 5s": {"electrons_per_atom": 2.0, "centre_eV": -5.43, "lower_mark_eV": -7.9, "upper_mark_eV": -0.3}, "Sn 5p": {"electrons_per_atom": 1.7, "centre_eV": null, "lower_mark_eV": null, "upper_mark_eV": -2.0}, "Ge 4s": {"electrons_per_atom": 2.0, "centre_eV": -6.85, "lower_mark_eV": -9.6, "upper_mark_eV": -0.8}, "Ge 4p": {"electrons_per_atom": 1.9, "centre_eV": null, "lower_mark_eV": null, "upper_mark_eV": -2.2}, "I 5p": {"electrons_per_atom": 5.2, "centre_eV": -2.31, "lower_mark_eV": -4.4, "upper_mark_eV": -0.9}}, "shares_within_0.3_eV_of_the_valence_band_top_percent": {"I 5p": 74, "Sn 5s": 21, "Ge 4s": 3, "Ge 4p": 1, "Sn 5p": 1, "the rest": 1}, "shares_within_0.3_eV_of_the_conduction_band_bottom_percent": {"Ge 4p": 61, "Sn 5p": 13, "I 5p": 12, "the rest": 13}, "shares_of_the_highest_filled_state_percent": {"I 5p": 74, "Sn 5s": 23, "Ge 4s": 2, "Ge 4p": 1, "the rest": 1}, "shares_of_the_lowest_empty_state_percent": {"Ge 4p": 61, "Sn 5p": 18, "I 5p": 5, "the rest": 17}}, "structure": {"cell": {"a": 18.625, "b": 4.294, "c": 8.67, "beta": 102.89}, "sites": [["Sn", "2a", 0, 0, 0], ["Ge", "4i", 0.3313, 0, 0.6627], ["I", "4i", 0.1744, 0, 0.0957], ["I", "4i", 0.1674, 0, 0.5811], ["I", "4i", 0.4988, 0, 0.7328]], "relaxed_in": "r²SCAN+rVV10", "starting_structure": "a calculated one from the Alexandria database"}, "ground_state": {"method": "r²SCAN+rVV10", "program": "our DFT code", "energy_above_hull_meV_per_atom": 7, "magnetic_order": "none"}, "notes_on_the_results": {"notes": ["Part of Sn 5p lies far down, among the s bands, which pull its lower mark down to −11.9 eV, and can pull its centre too, which comes out at −3.92 eV, so neither is given as a value.", "Part of Ge 4p lies far down, among the s bands, which pull its lower mark down to −11.3 eV, and can pull its centre too, which comes out at −3.99 eV, so neither is given as a value."]}, "run_times": {"this_property": ["Our DFT code, r²SCAN+rVV10 single point with density of states (9 atoms, 108 k-points, 1,183-point k-mesh for the density of states): 89 s on 16 vCPUs (Intel Xeon)."]}}